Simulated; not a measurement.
{"series": "Ti(CH3)Cp2* → Ti(CH3)(Cp)* + (Cp)* (Cp is cyclopentadienyl, C5H5), on the clean faces of conductors", "what_changes": "the face", "about": "These values are gathered from the members' own records, and the series may have further members that aren't given here. A pair of members is compared in the methods that have both. The methods disagree on it if two put it in opposite orders, each by more than any stated margin, and it's otherwise too close to tell if one is within that margin. Signs are counted likewise. A percentage is null where the mean size is within the margin. Agreement between methods doesn't show that they're right.", "quantities": [{"quantity": "the reaction's energy, in eV", "methods_and_checks": ["Plane-wave PAW DFT. rev-vdW-DF2 made the structures and vibrations, from starts that learned potentials proposed, and r²SCAN+rVV10, optB88-vdW and RPBE are single points on those structures. optB88-vdW is close kin to rev-vdW-DF2, so their agreement shows little, and RPBE has no dispersion, so it binds large fragments too weakly. A star marks what is adsorbed. Each fragment is alone in its cell on a clean face, where a film that grows is crowded and rough. Energies are electronic, with no zero-point energy unless they say so. Against 9 binding energies of H, O and small molecules on Ru, Rh and Ir, derived from measurements, the mean absolute error was 0.33 eV (29% of the mean size) in rev-vdW-DF2, 0.49 (43%) in r²SCAN+rVV10, 0.33 (29%) in optB88-vdW and 0.29 (25%) in RPBE. In rev-vdW-DF2, all of them were too strong. RPBE's error is mostly that of NH₃ and two alkanes, which it binds too weakly or not at all. In rev-vdW-DF2, 7 differences between them of over 0.2 eV (0.61 on average) were 25% off, and 100% had the right sign. So rev-vdW-DF2 missed our pass mark (0.2 eV and 25%, with differences under 50% off and 85% right in sign). Trends between faces are barely tested. No measured case had a halogen, a precursor or a large ligand, or was on Mo or a compound. In all 26 whole reactions that were checked against tabulated enthalpies (of metal halides, carbonyls and RuO₄), all four methods put the way from the gaseous precursor to the film too far uphill, by a mean 1.6 to 1.9 eV a molecule (47% to 57% of the mean size). Their spread doesn't show this error, and how it's shared among the steps is unknown."], "members": [{"member": "Al₃Ti(110)", "rev-vdW-DF2": -0.1, "r²SCAN+rVV10": -0.1, "optB88-vdW": -0.05, "RPBE": -0.15}, {"member": "C49-TiSi₂(021)", "rev-vdW-DF2": -0.71, "r²SCAN+rVV10": -0.56, "optB88-vdW": -0.58, "RPBE": -0.03}, {"member": "C54-TiSi₂(111)", "note": "(Cp)* moves an atom of the slab by 1.39 Å, so it doesn't simply lie on the face as that was cut.", "rev-vdW-DF2": 0.16, "r²SCAN+rVV10": 0.29, "optB88-vdW": 0.22, "RPBE": 0.46}, {"member": "C54-TiSi₂(131)", "note": "Ti(CH3)Cp2* has a ring that lies on the slab, and holds its Ti by only one carbon, so it's well on the way to splitting.", "rev-vdW-DF2": -1.5, "r²SCAN+rVV10": -1.54, "optB88-vdW": -1.46, "RPBE": -1.6}, {"member": "TiN(100)", "rev-vdW-DF2": -0.07, "r²SCAN+rVV10": -0.16, "optB88-vdW": -0.1, "RPBE": -0.34}, {"member": "TiSi(210)", "rev-vdW-DF2": -0.89, "r²SCAN+rVV10": -0.8, "optB88-vdW": -0.8, "RPBE": -0.78}, {"member": "Ti₅Si₃(0001)", "note": "Ti(CH3)Cp2* has no spin in r²SCAN+rVV10, which would make the slab a stronger magnet. Its energy includes rev-vdW-DF2's change with spin less the clean slab's, of -0.02 eV. Ti(CH3)Cp2* had the program's warning on its electronic state: unconfirmed state. Ti(CH3)Cp2* has a ring that lies on the slab, and holds its Ti by only one carbon, so it's well on the way to splitting. Ti(CH3)(Cp)* has no spin in r²SCAN+rVV10, which would make the slab a stronger magnet. Its energy includes rev-vdW-DF2's change with spin less the clean slab's, of -0.03 eV. Ti(CH3)(Cp)* had the program's warning on its electronic state: unconfirmed state. (Cp)* has no spin in r²SCAN+rVV10, which would make the slab a stronger magnet. Its energy includes rev-vdW-DF2's change with spin less the clean slab's, of -0.02 eV. (Cp)* had the program's warning on its electronic state: unconfirmed state.", "rev-vdW-DF2": -0.27, "r²SCAN+rVV10": -0.26, "optB88-vdW": -0.27, "RPBE": -0.43}]}, {"quantity": "the barrier, as the rise from the reactants to the highest of them, the top and the products, in eV"}]}